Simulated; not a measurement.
{"formula": "C17H16N2O", "space_group": "P1", "property": "spin–orbit splittings at the band edges", "method": {"name": "r²SCAN with spin–orbit coupling", "program": "dft", "known_error": "In our tests on 11 semiconductors with no atom heavier than tellurium, r²SCAN's split-off energies were typically 5% under the measured ones (in Carrier and Wei, arXiv:cond-mat/0403409), while its gaps are usually too narrow, and its spin splittings have had only one test against measurement (Sakano et al., arXiv:1205.3005)."}, "notes": ["The bands, and so the gap, were made self-consistent with spin–orbit coupling, with no atom moved.", "Coordinates of k are in the reciprocal axes of the conventional cell.", "The remaining notes are on the crystal's structure and ground state.", "In a crystal of molecules, the gap in r²SCAN+rVV10 was typically 35 to 45% narrower than by G₀W₀ in our tests."], "structure": {"cell": {"a": 4.947, "b": 5.539, "c": 11.633, "alpha": 84.39, "beta": 79.86, "gamma": 88.45}, "sites": [["C", "1a", 0, 0, 0], ["C", "1a", 0.014, 0.0221, 0.4619], ["C", "1a", 0.0214, 0.2329, 0.8115], ["C", "1a", 0.1747, 0.1659, 0.0302], ["C", "1a", 0.1951, 0.4002, 0.8426], ["C", "1a", 0.2326, 0.0613, 0.3528], ["C", "1a", 0.2721, 0.3654, 0.9522], ["C", "1a", 0.2968, 0.1649, 0.1404], ["C", "1a", 0.3843, 0.4322, 0.1368], ["C", "1a", 0.4402, 0.8651, 0.3462], ["C", "1a", 0.4586, 0.5141, 0.0057], ["C", "1a", 0.5822, 0.9619, 0.6515], ["C", "1a", 0.6039, 0.176, 0.5772], ["C", "1a", 0.7787, 0.7801, 0.6316], ["C", "1a", 0.8195, 0.2067, 0.4832], ["C", "1a", 0.9241, 0.0352, 0.8896], ["C", "1a", 0.9943, 0.8097, 0.5369], ["H", "1a", 0.0089, 0.9382, 0.2402], ["H", "1a", 0.0237, 0.4539, 0.2325], ["H", "1a", 0.1456, 0.6657, 0.5211], ["H", "1a", 0.2672, 0.5558, 0.7818], ["H", "1a", 0.3444, 0.2282, 0.3571], ["H", "1a", 0.4294, 0.7095, 0.9886], ["H", "1a", 0.483, 0.0489, 0.1319], ["H", "1a", 0.4139, 0.9406, 0.7251], ["H", "1a", 0.4529, 0.3201, 0.5929], ["H", "1a", 0.5557, 0.4521, 0.1831], ["H", "1a", 0.6745, 0.4706, 0.9734], ["H", "1a", 0.7642, 0.6138, 0.6898], ["H", "1a", 0.7895, 0.9073, 0.8639], ["H", "1a", 0.8331, 0.3734, 0.4254], ["H", "1a", 0.9294, 0.8424, 0.0596], ["H", "1a", 0.9616, 0.2543, 0.7257], ["O", "1a", 0.1551, 0.5703, 0.1876], ["N", "1a", 0.1041, 0.0948, 0.2479], ["N", "1a", 0.6032, 0.7118, 0.337]], "relaxed_in": "r²SCAN+rVV10", "starting_structure": "a measured one from the Crystallography Open Database"}, "values": {"r²SCAN_gap_without_the_coupling_eV": 4.09, "r²SCAN_gap_with_the_coupling_eV": 4.09, "valence_top_at": "near k = (0.46, 0.42, 0)", "conduction_bottom_at": "Γ", "valence_spin_splitting_meV": 0, "valence_spin_splitting_coefficient_α_eV_Å": "under 0.05", "conduction_spin_splitting_meV": 0, "conduction_spin_splitting_coefficient_α_eV_Å": "under 0.05"}, "ground_state": {"method": "r²SCAN+rVV10", "program": "dft", "energy_above_hull_meV_per_atom": 194, "magnetic_order": "none"}, "notes_on_the_results": {"notes": ["Without the coupling, neither edge is a threefold level that lies clear of the other bands, so no split-off energy is given.", "Spins at the valence edge: the band's two branches lie within 1 meV of each other. Near the zone-boundary point k = (0.5, 0.5, 0) they have no splitting that is linear in k, or one with a coefficient under 0.05 eV Å.", "Spins at the conduction edge: the band's two branches lie within 1 meV of each other. Near Γ they have no splitting that is linear in k, or one with a coefficient under 0.05 eV Å.", "The remaining notes are on the crystal's structure and ground state.", "Its volume ends 7% smaller than in the measured structure from which it began. The calculation leaves out thermal and zero-point expansion."]}, "run_times": {"this_property": ["r²SCAN single point, 2 runs (36 atoms): 8 s (32 k-points) and 20 s (144 k-points) on 16 vCPUs (AMD EPYC).", "r²SCAN single point with band energies, 3 runs (36 atoms, 32 k-points): from 7 s (bands at 15 k-points) to 17 s (bands at 133 k-points) on 16 vCPUs (AMD EPYC), summing to 37 s.", "r²SCAN+SOC single point with band energies (36 atoms, 32 k-points, with a search for the band edges over many further k-points): 61 s on 16 vCPUs (AMD EPYC).", "Together these used 34 vCPU-minutes."]}}